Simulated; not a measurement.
{"formula": "Ta3N5", "space_group": "Cmcm", "property": "relaxed structure and ground state", "method": {"name": "rev-vdW-DF2", "program": "VASP 6.6.1", "in_general": "The crystal is relaxed with density functional theory in VASP, a plane-wave PAW code, using rev-vdW-DF2, a nonlocal van der Waals functional, with spin. DFT starts from a learned potential's guess (PET-MAD or PET-OMat) where that lies near the starting structure, and from the starting structure too where the guess goes far. A few collinear magnetic orders are tried wherever a moment survives, and the relaxation keeps the starting symmetry unless such an order lowers it. All this is at 0 K, for perfectly ordered crystals, without zero-point energy, spin–orbit coupling or a Hubbard U. VASP gives the energies, forces and stresses, and our own optimiser moves the atoms and the cell, with the stress corrected for the finite cutoff."}, "values": {"volume_Å3_per_atom": 12.87, "density_g_per_cm3": 9.89, "formation_energy_eV_per_atom": -1.177, "band_gap_eV": 1.21, "least_direct_gap_eV": 1.46, "magnetic_order": "none"}, "structure": {"cell": {"a": 3.889, "b": 10.279, "c": 10.299}, "sites": [["Ta", "4c", 0, 0.198, 0.25], ["Ta", "8f", 0, 0.1334, 0.5598], ["N", "4c", 0, 0.7637, 0.25], ["N", "8f", 0, 0.0471, 0.1195], ["N", "8f", 0, 0.3086, 0.0735]], "relaxed_in": "rev-vdW-DF2", "starting_structure": "a measured one from the Crystallography Open Database", "before_relaxation": {"space_group": "Cmcm", "cell": {"a": 3.886, "b": 10.212, "c": 10.262}, "sites": [["Ta", "4c", 0, 0.1971, 0.25], ["Ta", "8f", 0, 0.1346, 0.5591], ["N", "4c", 0, 0.7632, 0.25], ["N", "8f", 0, 0.047, 0.1195], ["N", "8f", 0, 0.3086, 0.0738]]}}, "measured": ["Measured at 16 K: a = 3.886 Å, b = 10.212 Å and c = 10.262 Å (Acta Crystallographica C 47, 2291, 1991; COD 1005006). The relaxed volume is 1.1% larger. In the measured cell, the relaxed fractional coordinates put every atom within 0.02 Å of its measured place."], "notes_on_the_results": {"notes": ["Relaxed Ta₃N₅: space group Cmcm, 16 atoms in the primitive cell, 12.87 Å³ per atom, 9.89 g/cm³", "Neighbours: Ta1 has 6 N (2 at 2.05, 2 at 2.06 and 2 at 2.14 Å) and 6 Ta at 3.26 Å. Ta2 has 6 N at 1.95 to 2.26 Å and 6 Ta (1 at 3.01, 3 at 3.26 and 2 at 3.32 Å). N1 has 4 Ta (2 at 2.06 and 2 at 2.23 Å). N2 has 3 Ta (1 at 1.95 and 2 at 2.05 Å). N3 has 4 Ta (2 at 2.04, 1 at 2.14 and 1 at 2.26 Å).", "Formation energy: −1.177 eV per atom, from bcc Ta (space group Im-3m) and N₂ molecules.", "Magnetism: no moments survive from a start with parallel spins.", "Band gap (rev-vdW-DF2): 1.21 eV, indirect, from a point near k = (0.29, 0, 0) to the zone-boundary point k = (0, 1, 0). The least direct gap is 1.46 eV, at a point near k = (0, 0.5, 0). Here k is in the reciprocal axes of the conventional cell."]}, "run_times": {"this_calculation": ["VASP, rev-vdW-DF2 single point, 2 runs (16 atoms): 66 s (24 k-points, spin-polarised, light settings) and 83 s (96 k-points) on 32 vCPUs.", "The learned potential PET-OMat, finite-difference Hessian to precondition DFT's relaxation (16 atoms): 6 s on 4 vCPUs (AMD EPYC).", "VASP, rev-vdW-DF2 relaxation (16 atoms, 24 k-points, 3 steps): 84 s on 32 vCPUs (AMD EPYC).", "VASP, rev-vdW-DF2 single point with band energies (16 atoms, 48 k-points, bands at 117 k-points): 98 s on 32 vCPUs (AMD EPYC).", "Together these used 2.9 vCPU-hours."]}}